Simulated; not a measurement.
{"step": "CH3CH2I* → CH3CHI* + H*", "covered_by": "(EtCp)*, 3 in the cell, or 1.9 a nm²", "abbreviations": {"EtCp": "ethylcyclopentadienyl, C7H9"}, "face": "Rh(111)", "about": "Part of a network of reactions for the thermal atomic layer deposition of Rh on itself. The slab was cut from the crystal at rev-vdW-DF2's lattice (a = 3.811 Å), and is 6.6 Å thick, with its lowest 50% of atoms held. In rev-vdW-DF2's tests of this slab with Cl, CO and an adatom, a finer k-mesh than the energies' moved an energy of adsorption by up to 0.01 eV (0.6%), a wider cell (where the site was the same) by 0.04 eV (2.1%), and more held layers by 0.06 eV (3.0%), where the percentages are of those energies' mean size. The clean slab has no moment in rev-vdW-DF2, but r²SCAN+rVV10 has a magnetic state that is 3 meV an atom lower, which isn't used.", "method": "Plane-wave PAW DFT in our DFT code. rev-vdW-DF2 made the structures and vibrations, from starts that learned potentials proposed, and r²SCAN+rVV10, optB88-vdW and RPBE are single points on those structures. optB88-vdW is close kin to rev-vdW-DF2, so their agreement shows little. RPBE has no dispersion, so it binds large fragments too weakly, to the slab and to each other. A star marks what is adsorbed. Energies are electronic, with no zero-point energy unless they say so. PET-MAD ran with D3 dispersion. The slab is Rh100, with its lowest 50 atoms held, in a cell of 1.57 nm² by 25 Å, with a dipole correction. Its k-mesh is 2×2 shifted for structures and 3×3 for energies, which are extrapolated from a Gaussian smearing of 0.2 eV. Each energy had a search for lower electronic states. rev-vdW-DF2's also tested for a magnet, and the other methods have spin only where it found one. In a bond or a structure the slab's atoms are marked (s) and the layer's (l), and z is from the slab's highest atom under the layer alone. Atoms count as bonded within 1.22 times the sum of their covalent radii plus 0.1 Å, and hollows of different stacking aren't told apart. Wavenumbers are with the slab held still, so by the reduced mass the stretch of a bond to one of its atoms is too low, by up to about half where that atom is much the lighter. The layer is held still too, so the stretch of a heavy atom's bond to one of its light atoms can be several times too low. The layer's copies are spectators, and whatever the equation names is added to them. Every structure has that same count, which stay whole on the slab but are arranged anew, and its energy is taken against the layer alone, as its own search arranged it, which needn't be the lowest way. What is added can squeeze the spectators into the rest of a small cell, which can cost more than on a wide face at this coverage. Only a metal atom that is added, bare or in a complex, may bond to spectators, and not if one of its ligands is their like. Any other bond to one counts as another species, and so as another step. Whether such a layer would form, or last at a process's temperature, isn't tested here. Each reactant and product is at its lowest found, in a cell of its own with the whole layer.", "the_layer_alone_in_rev-vdW-DF2": {"copies_by_their_bonds": {"C to 1 Rh (×5)": 3}}, "search": "The learned potential PET-MAD began 36 scans and 80 guesses with the bonds half made, and refined the lowest.", "known_errors": ["Against 15 barriers of small molecules on Ru, Rh, Ir and NiAl, derived from measurements (three are those of functionals that match molecular beams, one of them RPBE), the mean absolute error was 0.41 eV (46% of the mean size) in rev-vdW-DF2, 0.50 (55%) in r²SCAN+rVV10, 0.35 (39%) in optB88-vdW and 0.16 (18%) in RPBE. On average rev-vdW-DF2 put the 7 from the gas 0.56 eV (77%) too low, the 5 splittings on the surface 0.29 eV (31%) too low and the 3 recombinations 0.28 eV (22%) too high. In rev-vdW-DF2, 29 differences between them of over 0.2 eV (0.87 on average) were 58% off, and 86% had the right sign. So rev-vdW-DF2 missed our pass mark (0.2 eV and 25%, with differences under 50% off and 85% right in sign). RPBE met it. Trends between faces are barely tested. No measured case had a halogen, a precursor or a large ligand, or was on Mo or a silicide.", "That check is of clean faces. Among spectators only two values were checked, water's binding among O on Ru and CO's barrier to burning among O on Rh (with 0.44 of a layer, against the measured 0.5), and the mean absolute error was 0.18 eV (20% of the mean size) in rev-vdW-DF2, 0.33 (37%) in r²SCAN+rVV10, 0.18 (21%) in optB88-vdW and 0.27 (30%) in RPBE. These are too few for a pass.", "A lower arrangement may exist. A fragment that is no step's reactant has seldom had such a start.", "Of 161 random states and tops on covered faces, a search twice as long from another seed found one lower by over 0.1 eV for 29 (18%), by 1.12 eV at most, and only a higher one for 25. It found one for 1 of the 2 that had none.", "In 14 random cases with no spin in the narrower cells, VASP's r²SCAN+rVV10 gave the saddles' heights over their two ends within 0.008 eV of this program's on average (1.0% of their mean size), and 0.04 eV at worst."], "outcome": "Its barrier is unknown, which doesn't show that the step is slow. The search with the potential found no path from these reactants to these products. That may mean that the layer leaves it no room or reacts with it, or only that the search failed.", "reaction_energy_eV": {"covered": {"rev-vdW-DF2": 0.35, "r²SCAN+rVV10": 0.22, "optB88-vdW": 0.45, "RPBE": 0.84, "range": "0.62 eV, 133% of their mean size (0.23 eV without RPBE)", "signs": "agree"}}, "run_times": ["a search for a fragment's layers with the learned potential PET-MAD (196 atoms): 5,414 s on 16 vCPUs (AMD EPYC).", "anneals by molecular dynamics, and relaxations with a learned potential, and not DFT (148 atoms): 151 s on one shared H100.", "relaxations with a learned potential, and not DFT (148 atoms): 2 s on one shared H100.", "rev-vdW-DF2 relaxation of a slab in our DFT code, 4 runs (148 atoms): 280 to 813 s each on 16 vCPUs (AMD EPYC).", "rev-vdW-DF2 single point on a slab in our DFT code, with a search for lower electronic states (148 atoms): 1,567 s on 16 vCPUs (AMD EPYC).", "a search for a fragment's poses with the learned potential PET-MAD (108 atoms): 525 s on 16 vCPUs (Intel Xeon).", "a search for a step's saddles with the learned potential PET-MAD, 2 runs (108 to 156 atoms): 3,937 to 5,727 s each on 16 vCPUs (Intel Xeon).", "a search for a fragment's poses among spectators with the learned potential PET-MAD (156 atoms): 606 s on 16 vCPUs (AMD EPYC)."]}